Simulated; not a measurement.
{"series": "The residual resistivity of RuAl (CsCl type) with B between the sites", "what_changes": "their number", "about": "These values are gathered from the members' own records, and the series may have further members that aren't given here. A pair of members is compared in the methods that have both. The methods disagree on it if two put it in opposite orders, each by more than any stated margin, and it's otherwise too close to tell if one is within that margin. Signs are counted likewise. A percentage is null where the mean size is within the margin. Agreement between methods doesn't show that they're right.", "quantities": [{"quantity": "the residual resistivity, in µΩ·cm", "methods_and_checks": ["The Kubo–Greenwood formula on plane-wave DFT in VASP, with our own extrapolation from an added scattering rate η to none, in three random supercells of about 200 sites, with their atoms at rest after relaxations by a learned potential and then PBEsol. That potential alone chose the place between the sites. The cells' scatter leaves a value unsure by several per cent or more, in all the methods alike, so close members' order is unsure. We didn't calculate whether a crystal would hold so much disorder. We compared about 680 of our results with about 3 defects for each 100 sites, in PBEsol, with the dilute limit by another method and program, which they needn't match exactly. In hosts with ample carriers, about 530 defects with no spin gave a median of 0.99 times that limit, with four fifths between 0.78 and 1.22 times, and all between 0.3 and 2.5. Another 70 weak scatterers, whose limit is under 5 µΩ·cm, gave 0.8 to 2.3 times, and 34 that were run with spin 0.2 to 1.9. In semimetals and other hosts with few carriers, 46 gave 0.1 to 3.3 times. That leaves out the cases that we call unresolved and ten whose guests lay in another place, and no larger amount was compared. The functionals share these errors, so their spread is no bound on them. This method narrowly passed its lab check on crystals. r²SCAN (or PBEsol, for three with moments) was off by a factor of 1.32 on average, where our limit for passing is 1.35, against the measured residual resistivities of 21 crystals with 2 to 26% of vacancies or solutes. It gave 0.6 to 1.3 times the measured value, but 3.5 times for one nitride whose perfect crystal is unstable. It put in the right order all ten pairs that differ only in amount, and whose measured values differ by over 20%. None had interstitials or exchanged atoms, and none was of NiAl, TiN, Ru, Mo, Rh or Ir."], "members": [{"member": "2.8 for each 100 of all its sites", "r²SCAN": 8.5, "PBEsol": 8.3, "LDA": 8.3}, {"member": "6.1 for each 100 of all its sites", "r²SCAN": 19.1, "PBEsol": 18.8, "LDA": 18.8}, {"member": "11.8 for each 100 of all its sites", "r²SCAN": 41.4, "PBEsol": 41.1, "LDA": 40.8}], "agreement": {"margin": 2.0, "all methods": {"on_each_member's_sign": {"agree": 3, "disagree": 0}, "on_each_pair's_order": {"agree": 3, "disagree": 0}}, "PBEsol against r²SCAN": {"on_each_member's_sign": {"agree": 3, "disagree": 0}, "on_each_pair's_order": {"agree": 3, "disagree": 0}, "mean_difference": -0.267, "mean_absolute_difference_as_percent_of_the_mean_size": 1.2, "mean_absolute_difference_in_changes_between_members_as_percent_of_their_mean_size": 0.3}, "LDA against r²SCAN": {"on_each_member's_sign": {"agree": 3, "disagree": 0}, "on_each_pair's_order": {"agree": 3, "disagree": 0}, "mean_difference": -0.367, "mean_absolute_difference_as_percent_of_the_mean_size": 1.6, "mean_absolute_difference_in_changes_between_members_as_percent_of_their_mean_size": 1.2}}}]}